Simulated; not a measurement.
{"formula": "SrAlSi", "space_group": "P-6m2", "property": "plasma frequency and Fermi velocity", "method": {"name": "r²SCAN", "program": "The DFT code and BoltzTraP2 26.3.1", "known_error": "In our tests on 28 metals, its plasma frequencies missed the measured ones by 13% in the median and were mostly too high, most of all in the magnets Fe and FeSn, at 1.7 and 2.6 times the measured."}, "notes": ["BoltzTraP2 interpolated the bands from 240 irreducible k-points. The sums over the Fermi surface are at 300 K, without spin–orbit coupling. The plasma frequency is Drude's, unscreened. All electrons are taken to have one mean free path λ, which isn't calculated. Correlations that make electrons heavier are left out."], "values": {"plasma_frequency_eV": 4.0, "rms_fermi_velocity_1e5_m_per_s": 6.28, "resistivity_times_mean_free_path_1e-16_ohm_m2": 19.8, "lowest_plasma_frequency_eV": 3.23, "highest_plasma_frequency_eV": 4.33, "resistivity_times_mean_free_path_along_best_axis_1e-16_ohm_m2": 17.1, "resistivity_times_mean_free_path_along_worst_axis_1e-16_ohm_m2": 28.7}, "structure": {"cell": {"a": 4.257, "c": 4.763}, "sites": [["Sr", "1a", 0, 0, 0], ["Al", "1d", "1/3", "2/3", 0.5], ["Si", "1f", "2/3", "1/3", 0.5]], "relaxed_in": "r²SCAN", "starting_structure": "a calculated one from the Materials Project"}, "ground_state": {"method": "r²SCAN", "program": "dft", "energy_above_hull_meV_per_atom": 0, "magnetic_order": "none"}, "notes_on_the_results": {"notes": ["The plasma frequency is 4.33 eV in the ab plane and 3.23 along c, with a root mean square of 4.00.", "The resistivity times λ is 17.1 × 10⁻¹⁶ Ω m² in the ab plane and 28.7 along c, with a harmonic mean of 19.8."]}, "run_times": {"this_property": ["r²SCAN single point with band energies, 3 runs (3 atoms, 648 k-points): from 5 s (bands at 320 k-points) to 11 s (bands at 240 k-points) on 4 vCPUs (AMD EPYC), summing to 24 s.", "BoltzTraP2, band interpolation and Boltzmann transport, 2 runs (3 atoms, 2 bands): 6 s (96 irreducible k-points) and 6 s (240 irreducible k-points) on 4 vCPUs (AMD EPYC).", "Together these used 2.4 vCPU-minutes."]}}